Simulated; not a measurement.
{"formula": "Sr2GaSn", "space_group": "P2_1/m", "property": "plasma frequency and Fermi velocity", "method": {"name": "r²SCAN", "program": "The DFT code and BoltzTraP2 26.3.1", "known_error": "In our tests on 28 metals, its plasma frequencies missed the measured ones by 13% in the median and were mostly too high, most of all in the magnets Fe and FeSn, at 1.7 and 2.6 times the measured."}, "notes": ["BoltzTraP2 interpolated the bands from 12810 irreducible k-points. The sums over the Fermi surface are at 300 K, without spin–orbit coupling. The plasma frequency is Drude's, unscreened. All electrons are taken to have one mean free path λ, which isn't calculated. Correlations that make electrons heavier are left out."], "structure": {"cell": {"a": 6.513, "b": 4.482, "c": 9.481, "beta": 107.49}, "sites": [["Sr", "2e", 0.2045, 0.25, 0.4264], ["Sr", "2e", 0.7146, 0.25, 0.9339], ["Ga", "2e", 0.143, 0.25, 0.7862], ["Sn", "2e", 0.6469, 0.25, 0.2836]], "relaxed_in": "r²SCAN", "starting_structure": "a calculated one from the Alexandria database"}, "values": {"plasma_frequency_eV": 2.16, "rms_fermi_velocity_1e5_m_per_s": 3.58, "resistivity_times_mean_free_path_1e-16_ohm_m2": 39.9, "lowest_plasma_frequency_eV": 1.16, "highest_plasma_frequency_eV": 2.89, "resistivity_times_mean_free_path_along_best_axis_1e-16_ohm_m2": 23.7, "resistivity_times_mean_free_path_along_worst_axis_1e-16_ohm_m2": 116}, "ground_state": {"method": "r²SCAN", "program": "dft", "energy_above_hull_meV_per_atom": 38, "magnetic_order": "none"}, "notes_on_the_results": {"notes": ["The plasma frequency is 2.89 eV along [101], 2.07 along b and 1.16 at 21° from a, with a root mean square of 2.16. On their own k-mesh, these sums have 0.46 states per eV and atom at the Fermi level.", "The resistivity times λ is 23.7 × 10⁻¹⁶ Ω m² along [101], 41.0 along b and 116 at 22° from a, with a harmonic mean of 39.9.", "The remaining notes are on the crystal's structure and ground state.", "Another structure of this formula, one built by analogy with a form of Sr₂GaSi, in space group Amm2, lies 6 meV per atom below the crystal."]}, "run_times": {"this_property": ["r²SCAN single point with band energies, 22 runs (8 atoms, 168 k-points): from 11 s (bands at 88 k-points) to 37 s (bands at 1,423 k-points) on 16 vCPUs, summing to 10 min.", "BoltzTraP2, band interpolation and Boltzmann transport, 4 runs (8 atoms, 5 bands): from 4 s (88 irreducible k-points) to 16 s (1,640 irreducible k-points) on 4 vCPUs (AMD EPYC), summing to 30 s.", "BoltzTraP2, band interpolation and Boltzmann transport, 2 runs (8 atoms, 5 bands): 48 s (4,582 irreducible k-points) and 8.4 min (12,810 irreducible k-points) on 32 vCPUs.", "Together these used 7.6 vCPU-hours."]}}